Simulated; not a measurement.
{"formula": "Ca2Ru3O8", "space_group": "C2/m", "property": "band gap", "method": {"name": "HSE06, without phonons or spin–orbit coupling", "program": "dft", "known_error": "In our one test on a magnet of a 4d or 5d metal HSE06's gap was about 2 eV wider than the measured one, and in 44 magnetic insulators of 3d metals it missed by 0.7 eV on average."}, "notes": ["Whether the gap is direct is judged in the zone of the magnetic cell, which is twice as large as the crystal's primitive cell and folds its bands.", "The remaining notes are on the crystal's structure and ground state.", "r²SCAN can choose the wrong magnetic order, or give one to a crystal that really has none."], "caution": "Some of these results are doubtful; see the notes after them.", "values": {"band_gap_eV": 1.77, "gap_type": "indirect", "least_direct_gap_eV": 1.84}, "structure": {"cell": {"a": 11.111, "b": 6.292, "c": 5.068, "beta": 110.22}, "sites": [["Ca", "4i", 0.2776, 0, 0.8402], ["Ru", "2a", 0, 0, 0], ["Ru", "4h", 0, 0.258, 0.5], ["O", "4i", 0.0982, 0, 0.4168], ["O", "4i", 0.4013, 0, 0.5588], ["O", "8j", 0.1086, 0.2183, 0.9]], "relaxed_in": "r²SCAN", "starting_structure": "a calculated one from the Open Quantum Materials Database"}, "ground_state": {"method": "r²SCAN", "program": "dft", "energy_above_hull_meV_per_atom": 35, "band_gap_eV": 0.37, "magnetic_order": "antiferromagnetic"}, "notes_on_the_results": {"notes": ["HSE06 can hold up moments and open a false gap in a compound of a 4d or 5d metal that is really a metal, as many ruthenates and molybdates are.", "The remaining notes are on the crystal's structure and ground state.", "The crystal's relaxation began in space group P1 with 13 atoms in the primitive cell, and ended within 0.03 Å of the higher symmetry of space group C2/m.", "The ground state leaves out spin–orbit coupling, which is strong on Ru, and can change or remove the moments, and with them the order and any gap."]}, "run_times": {"this_property": ["HSE06 single point with band energies (26 atoms, 24 k-points, bands at 5 k-points, spin-polarised): 5.2 min on 16 vCPUs (AMD EPYC)."]}}